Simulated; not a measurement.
{"formula": "K3La2PuS6", "space_group": "C2/m", "property": "relaxed structure and formation energy", "method": {"name": "r²SCAN+rVV10", "program": "dft", "known_error": "On compounds of Pa to Cm in our tests, with or without rVV10, it missed over 50 measured formation enthalpies by 0.07 to 0.08 eV per atom and 147 volumes by 2.2% on average."}, "notes": ["A learned potential took the relaxation's first steps, and DFT finished it. No distortion of lower symmetry was looked for, except any that an order of spins or orbitals brings, so the crystal may be unstable against one.", "The values with spin–orbit coupling rest on a further run, with no atom moved and the spins started along c. All the others leave it out. With Pa to Cm we haven't tested the coupling's effect on the formation energy against measurement, and it can differ much between functionals and between programs.", "The hull is built from a list of measured and predicted phases of these elements, in the same method. Most of those were relaxed by a learned potential and then loosely by DFT, which in a few left the potential's cell as it was.", "In our tests the cohesive energies of Th to Cm missed by up to 1 eV per atom.", "The density takes Pu's mass number as 244.", "A label such as K1 counts that element's sites, in the structure's order.", "Our list of phases has no other structure of this formula, so none was compared.", "A partly filled 5f shell has several states in r²SCAN, and a calculation can end in one that is up to 0.1 eV per atom above the lowest, with another gap and another ranking of the magnetic orders.", "The moments on plutonium are the spins alone, without the orbital moment, which opposes the spin and is usually as large or larger. The real moments on plutonium, and their order, may be quite different, or they may vanish. With five 5f electrons plutonium's real moment is about 1 μB at most, and with six it is zero, so a larger spin here doesn't mean a larger real moment.", "Plutonium has no stable isotope, so this crystal is radioactive.", "With spin–orbit coupling a gap in r²SCAN+rVV10 is usually too narrow, so it needn't be nearer the real one than the gap without.", "r²SCAN+rVV10 can choose the wrong magnetic order, or give one to a crystal that really has none."], "caution": "Some of these results are doubtful; see the notes after them.", "values": {"formation_energy_eV_per_atom": -2.125, "energy_above_hull_meV_per_atom": 2, "cohesive_energy_eV_per_atom": 4.91, "band_gap_eV": 1.02, "gap_is_direct": true, "least_direct_gap_eV": 1.02, "density_g_per_cm3": 4.1, "volume_Å3_per_atom": 28.06, "magnetic_order": "ferromagnetic", "kind_of_order_is_decided_in_this_method": false, "net_moment_μB_per_formula_unit": 5.0, "formation_energy_with_spin_orbit_eV_per_atom": -2.119, "band_gap_with_spin_orbit_eV": 0.86, "dimensions_of_bonding": 3, "is_polar": false, "nearest_neighbours_Å": {"Pu–S": 2.83, "La–S": 2.9, "K–S": 3.2}, "neighbours": {"K1": "6 S (4 at 3.20 and 2 at 3.26 Å) [KS₆ octahedron, angles 81 to 99°]", "K2": "6 S (2 at 3.20, 2 at 3.21 and 2 at 3.26 Å) [KS₆ octahedron, angles 80 to 99°]", "La": "6 S at 2.90 Å [LaS₆ octahedron, angles 84 to 95°]", "Pu": "6 S at 2.83 Å [PuS₆ octahedron, angles 86 to 94°]", "S1": "1 Pu at 2.83 Å, 2 La at 2.90 Å and 3 K (2 at 3.21 and 1 at 3.26 Å)", "S2": "1 Pu at 2.83 Å, 2 La at 2.90 Å and 3 K (2 at 3.20 and 1 at 3.26 Å)"}, "lowest_mixture_of_other_formulas": [{"formula": "KLaS2", "space_group": "R-3m", "share_of_atoms": 0.667, "formation_energy_eV_per_atom": -2.205, "structure_is_from": "the Materials Project"}, {"formula": "KPuS2", "space_group": "R-3m", "share_of_atoms": 0.333, "formation_energy_eV_per_atom": -1.972, "structure_is_by_analogy": true}], "energy_above_that_mixture_meV_per_atom": 2}, "structure": {"cell": {"a": 7.31, "b": 12.71, "c": 7.649, "beta": 108.66}, "sites": [["K", "2a", 0, 0, 0], ["K", "4g", 0, 0.3329, 0], ["La", "4h", 0, 0.1666, 0.5], ["Pu", "2d", 0, 0.5, 0.5], ["S", "4i", 0.2441, 0, 0.7099], ["S", "8j", 0.2327, 0.3367, 0.7102]], "relaxed_in": "r²SCAN+rVV10", "before_relaxation": {"source": "a calculated one from the Alexandria database", "space_group": "C2/m", "cell": {"a": 7.36, "b": 12.745, "c": 7.745, "beta": 108.49}, "sites": [["K", "2a", 0, 0, 0], ["K", "4g", 0, 0.333, 0], ["La", "4h", 0, 0.1666, 0.5], ["Pu", "2d", 0, 0.5, 0.5], ["S", "4i", 0.2436, 0, 0.7052], ["S", "8j", 0.2311, 0.3375, 0.7056]]}}, "notes_on_the_results": {"notes": ["Through its 6 S, La shares edges with 3 La and 3 Pu. Through its 6 S, Pu shares edges with 6 La. That count leaves out K.", "The formation energy is relative to bcc K, double hcp La, distorted δ-Pu (not its usual form, antiferromagnetic in r²SCAN+rVV10, unlike the real metal) and orthorhombic S₈.", "The magnetic order is undecided, since the lowest states are too close to rank with confidence. The spins lie 7.3 Å or more apart and hardly couple, so they would be paramagnetic at all but the lowest temperatures.", "The band gap is direct, at the zone-boundary point k = (0, 1, 0.5). Both edges of the gap belong to the majority spin. The valence bands are as high at the zone-boundary point k = (0, 1, 0), to within 0.01 eV. r²SCAN puts the filled 5f levels of plutonium too high and the empty ones too low, so the real gap may be much wider than r²SCAN's. Here k is in the reciprocal axes of the conventional cell."]}, "run_times": {"relaxation_and_ground_state": ["The learned potential PET-OMat, first guess at the structure, which DFT may not use (12 atoms): 10 s on 4 vCPUs (AMD EPYC).", "r²SCAN+rVV10 single point, 6 runs (12 atoms, spin-polarised): from 56 s (3×3×3 k-mesh, light settings) to 90 s (30 k-points) on 4 vCPUs (Intel Xeon), summing to 6.5 min.", "r²SCAN+rVV10 single point, 8 runs (spin-polarised): from 22 s (24 atoms, 12 k-points, light settings) to 58 s (24 atoms, 75 k-points) on 16 vCPUs, summing to 5.2 min.", "r²SCAN+rVV10 relaxation, 2 runs (spin-polarised): 68 s (24 atoms, 18 k-points, 2 steps) and 2.0 min (12 atoms, 30 k-points, 6 steps) on 16 vCPUs (Intel Xeon).", "r²SCAN+rVV10 single point with band energies, 3 runs (12 atoms, spin-polarised): from 31 s (3×3×3 k-mesh, bands at 15 k-points) to 80 s (150 k-points, bands at 32 k-points) on 16 vCPUs (Intel Xeon), summing to 2.9 min.", "r²SCAN+rVV10+SOC single point with band energies, 2 runs (12 atoms, 3×3×3 k-mesh): 2.5 min (bands at 15 k-points) and 11 min (with a search for the band edges over many further k-points) on 16 vCPUs (Intel Xeon).", "Together these used 7.0 vCPU-hours."]}}